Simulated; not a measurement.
{"formula": "BaIn2P2", "space_group": "P2/m", "property": "Bader charges", "method": {"name": "r²SCAN+rVV10, with Bader's analysis of the density", "program": "our DFT code", "known_error": "In our tests on over 100 crystals, our DFT code's and VASP's mean charges of an element differed by 0.01 e in the median, and by about 0.3 e at most, in perchlorates, where our DFT code's match a calculation with all the electrons."}, "notes": ["Sites are numbered by element in the order of the structure's list, and are given only where an element's atoms differ by 0.05 e or more.", "A Bader charge is not an oxidation state: in a salt it's usually smaller, and in an alloy it also counts how the atoms share the space.", "Our own script averages the atoms' charges, and gives any maximum of the density on a bond between two like atoms of a non-metal or metalloid to those atoms."], "caution": "The crystal's structure or ground state is in some doubt; see the notes after the results.", "structure": {"cell": {"a": 10.124, "b": 4.18, "c": 13.062, "beta": 96.04}, "sites": [["Ba", "1a", 0, 0, 0], ["Ba", "1g", 0.5, 0, 0.5], ["Ba", "2n", 0.182, 0.5, 0.2883], ["In", "2m", 0.119, 0, 0.5715], ["In", "2m", 0.3914, 0, 0.0594], ["In", "2n", 0.2043, 0.5, 0.8351], ["In", "2n", 0.4182, 0.5, 0.7253], ["P", "2m", 0.0608, 0, 0.7647], ["P", "2m", 0.4246, 0, 0.2612], ["P", "2n", 0.2332, 0.5, 0.0349], ["P", "2n", 0.2717, 0.5, 0.5423]], "relaxed_in": "r²SCAN+rVV10", "starting_structure": "a calculated one from the Open Quantum Materials Database"}, "values": {"mean_charges_e": {"Ba": 1.35, "In": 0.6, "P": -1.28}, "charges_of_unlike_sites_e": {"Ba1": 1.31, "Ba2": 1.31, "Ba3": 1.39, "In1": 0.57, "In2": 0.66, "In3": 0.6, "In4": 0.58}, "mean_basin_volumes_Å3": {"Ba": 27.2, "In": 24.6, "P": 30.5}}, "ground_state": {"method": "r²SCAN+rVV10", "program": "our DFT code", "energy_above_hull_meV_per_atom": 0, "magnetic_order": "none"}, "notes_on_the_results": {"notes": ["The remaining notes are on the crystal's structure and ground state.", "At its size, the gap in r²SCAN+rVV10 is typically 20 to 40% too narrow, by our tests, and can be under half the real one."]}, "run_times": {"this_property": ["Our DFT code, r²SCAN+rVV10 single point with Bader charges (20 atoms, 72 k-points): 23 s on 16 vCPUs (AMD EPYC)."]}}